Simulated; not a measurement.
{"formula": "Sc4AgInAl2", "space_group": "R-3m", "property": "optical response and colour of a metal", "method": {"name": "r²SCAN", "program": "dft", "known_error": "In our tests on 21 metals, its reflectance near 633 nm missed the measured one by 4 percentage points in the median, but by 19 to 28 in copper, TiN and AuAl₂, and in an earlier test by 38 in VN."}, "notes": ["The spectrum is that of independent particles, without local fields or spin–orbit coupling. The free electrons' damping isn't calculated, but taken as 0.1 eV. The transitions between bands are smeared by 0.1 eV, and their lifetimes, which would smooth peaks and dips, are left out.", "A reflectance is a flat surface's at normal incidence, and the colour is that of its mirror reflection in daylight. They and ε are means over polarisations. The film is free-standing and has that mean ε, and the sunlight is AM1.5G. The sphere is far smaller than the wavelength, and a value for a range is a mean over photon energy.", "The lowest plasmon is taken as the first energy at which ε₁ rises through zero with an ε₂ under 2, or under 5 if that zero is sharp. The strongest peak of energy loss can lie far higher. Over 8 eV ε₁ often grazes zero, so the plasmon can be many eV wide, and another zero could have counted. Its energy hasn't been tested against measurement."], "values": {"unscreened_plasma_energy_of_free_electrons_eV": 2.88, "polarisation_of_plasmon_and_onset": "none, as they are those of the mean ε", "lowest_plasmon_eV": 13.04, "interband_onset_eV": null, "reflectance_percent": {"450 nm": 47, "550 nm": 52, "633 nm": 55, "650 nm": 55}, "permittivity_at_633_nm": {"ε1": -0.81, "ε2": 21}, "interband_ε2": {"0.5 eV": 19, "0.75 eV": 14, "1 eV": 24, "1.25 eV": 28, "1.5 eV": 28, "2 eV": 20, "3 eV": 13, "5 eV": 7.2}, "plasmonic_quality_−ε1/ε2_at_633_nm": 0.04, "colour_CIELAB": {"L*": 77, "a*": 1, "b*": 5, "C*": 5}, "sunlight_absorbed_by_an_opaque_piece_percent": 47, "daylight_through_a_10_nm_film_percent": 26, "width_of_hyperbolic_range_eV": 0.0, "absorption_of_a_small_sphere_in_water_um2_per_um3": {"400 to 700 nm": 17, "700 to 1350 nm": 4.5}, "mean_interband_ε2_from_800_to_2500_nm": 22}, "structure": {"cell": {"a": 4.862, "c": 23.897}, "sites": [["Sc", "6c", 0, 0, 0.1223], ["Sc", "6c", 0, 0, 0.3727], ["Ag", "3a", 0, 0, 0], ["In", "3b", 0, 0, 0.5], ["Al", "6c", 0, 0, 0.2506]], "relaxed_in": "r²SCAN", "starting_structure": "a calculated one from the Alexandria database"}, "ground_state": {"method": "r²SCAN", "program": "dft", "energy_above_hull_meV_per_atom": 37, "magnetic_order": "none"}, "notes_on_the_results": {"notes": ["The mean ε₁ first rises through zero at 0.66 eV, but with an ε₂ of 16 that is too damped to count as a plasmon. The lowest zero that is sharp, or has little loss, is the plasmon at 13.04 eV.", "Up to 8 eV, the mean ε₂ of the transitions between bands has local peaks of 29 at 1.4 eV and 11 at 5.4 eV. It is already over 1 at 0.3 eV, the lowest energy that is looked at, so no onset is given. A clear window, in which it stays under 1 just above the plasmon, is looked for only where the plasmon lies under 5 eV.", "Between 0.5 and 5 eV, a small sphere of it in water absorbs with its most prominent peak at 4.84 eV, where its cross-section for each volume is 56 μm² per μm³ and ε is 0.23 + 7.1i. The sphere's plasmon needs ε₁ near −3.5 and a small ε₂.", "From 2.53 eV to 2.73 eV, ε₁ is negative for one polarisation and positive for another, and that is the widest of several such stretches. But to count as hyperbolic it has to be larger in size than ε₂ in both, and no such range is 0.05 eV wide. Within that stretch it comes nearest at 2.60 eV, where ε is 0.21 + 14i across c and −0.19 + 13i along c."]}, "run_times": {"this_property": ["r²SCAN single point with independent-particle optics (8 atoms, 392 k-points, 110 bands, k·p interpolation between the k-points): 48 s on 4 vCPUs (AMD EPYC)."]}}